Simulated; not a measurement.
{"material": "amorphous Si₇₀Ge₃₀ oxide", "family": "silicate glasses and oxynitrides", "design": {"base": "Si", "second": "Ge", "second_percent": 30, "third": null, "third_percent": 0, "fourth": null, "fourth_percent": 0, "nitrogen": 0}, "nominal_atomic_percent": {"Ge": 10.0, "O": 66.67, "Si": 23.33}, "method": "The learned potential PET-MAD-S 1.6 cooled 6 melts of about 100 atoms (starting temperature 4000 to 4500 K) at 88 to 99 K/ps, with its pressure corrected to DFT's, to 45% of their starting temperature, and then to 300 K in a few ps. r²SCAN+rVV10 then relaxed each glass's atoms and volume at 0 K. Springs kept the hot anions from pairing. So fast a quench leaves more disorder than a real glass has, and the composition may really crystallise or unmix. VASP then calculated the cells in r²SCAN+rVV10 at one k-point, without spin. A learned potential proposes how the ions follow a strain or a field, and directions in which it slides are pinned. That can leave one cell's modulus a fifth too high. The moduli are Voigt's averages, an upper bound. Neighbours are counted within 1.32 times the cation's usual distance to its three nearest anions, and their means are over the cations. The mean bond length averages each kind of bond's median. The formation energy is from the elements' crystals and molecules, with no correction. The electrons' responses are plain r²SCAN's. The spectrum is of independent electrons on a finer mesh, with the empty bands raised by HSE06's shift. Tauc's line is fitted where α is 30,000 to 100,000 per cm, and no gap is given where it ends well below the cells' lowest transitions. The index is at 633 nm, from ε∞ in a finite field, with that spectrum's dispersion.", "check_against_measurements": {"summary": "Against measurements on dense films and bulk glasses of oxides and oxynitrides, this method's mean error, and its root-mean-square error in a change, were: density 1% low and 5% (45 cases); Young's modulus 18% low and 21% (29 cases); index 1% high and 3% (34 cases); dielectric constant κ 3% low and 37% (76 cases); Tauc gap 13% low and 23% (31 cases, and 1 with no value). Over amorphous materials of all sorts, they were 1% high and 2% for 50 bond lengths, and 1% high and 13% for 53 coordination numbers. No formation energy or thermal conductivity was compared.", "properties": {"density": {"bar": "met", "least_change_taken_as_resolved": "12%"}, "Young's modulus": {"bar": "missed, with an error in a change of 21% (23% among films), against a bar of 11% and 64% for predicting no change", "least_change_taken_as_resolved": "26%"}, "refractive index": {"bar": "missed, with an error in a change of 4.1% among films, against a bar of 3.5% and 19% for predicting no change", "least_change_taken_as_resolved": "7%"}, "dielectric constant κ": {"bar": "missed, with an error in a change of 37% (45% among films), against a bar of 15% and 90% for predicting no change", "least_change_taken_as_resolved": "57%"}, "Tauc gap": {"bar": "missed, with an error in a change of 23%, against a bar of 9% and 39% for predicting no change", "least_change_taken_as_resolved": "26%"}, "mean bond length": {"bar": "missed, with an error in a change of 2.7% among films, against a bar of 2% and 22% for predicting no change", "least_change_taken_as_resolved": "4%"}, "mean coordination number": {"bar": "missed, with an error in a change of 13% (15% among films), against a bar of 10% and 69% for predicting no change", "least_change_taken_as_resolved": "17%"}}}, "density_g_per_cm3": {"mean": 2.725, "standard_error": 0.047, "cells": 6}, "youngs_modulus_gpa": {"mean": 62.548, "standard_error": 4.059, "cells": 6}, "refractive_index": {"mean": 1.519, "standard_error": 0.014, "cells": 4}, "static_dielectric_constant": {"mean": 4.356, "standard_error": 0.147, "cells": 4}, "tauc_gap_ev": {"mean": 5.933, "standard_error": 0.094, "cells": 4}, "mean_coordination": {"mean": 4.01, "standard_error": 0.006, "cells": 6}, "mean_bond_length_angstrom": {"mean": 1.659, "standard_error": 0.001, "cells": 6}, "formation_energy_ev_per_atom": {"mean": -2.581, "standard_error": 0.006, "cells": 6}, "neighbours": {"Ge": {"O": {"number": 4.033, "median_distance_angstrom": 1.747}}, "O": {"Ge": {"number": 0.605, "median_distance_angstrom": 1.747}, "Si": {"number": 1.4, "median_distance_angstrom": 1.621}}, "Si": {"O": {"number": 4.0, "median_distance_angstrom": 1.621}}}, "spectrum": {"note": "Near and below the gap it includes the defect states that so fast a quench leaves.", "photon_energy_ev": [4.9, 5.4, 5.9, 6.4, 6.9, 7.4, 7.9, 8.4, 8.9], "epsilon_2": [0.0, 0.003, 0.017, 0.058, 0.195, 0.395, 0.569, 0.686, 0.76]}, "notes_on_the_results": {"remarks": ["HSE06's highest filled and lowest empty levels at Γ, which may be a defect's, lie 6.05, 6.08, 5.18, 5.66 eV apart in the cells. It puts the six levels on each side of the gap 1.35 eV further apart, on average, than r²SCAN does.", "Tauc's line is fitted to the cells' mean r²SCAN spectrum of independent electrons, raised by that much, where α is 30,000 to 100,000 cm⁻¹. α first reaches 10,000 cm⁻¹ at 6.40 eV and 100,000 cm⁻¹ at 7.55 eV.", "The cells' own indices are 1.490, 1.558, 1.510, 1.519, and those cells' mean density is 2.715 g/cm³."]}, "run_times": ["melt and quench on the learned potential PET-MAD-S 1.6, 6 runs (99 to 102 atoms): 3,506 to 9,438 s each on 4 vCPUs (AMD EPYC, Intel Xeon).", "r²SCAN+rVV10 relaxation in VASP, 6 runs (99 to 102 atoms): 365 to 1,252 s each on 16 vCPUs (AMD EPYC, Intel Xeon).", "r²SCAN response to a field in VASP, 4 runs (99 to 102 atoms): 1,110 to 1,811 s each on 16 vCPUs (AMD EPYC, Intel Xeon).", "r²SCAN response to a field in VASP (again, by damped steps, as the Born charges had missed their sum rule), 3 runs (99 to 102 atoms): 1,234 to 3,696 s each on 16 vCPUs (AMD EPYC).", "r²SCAN+rVV10 force constants in VASP, 4 runs (99 to 102 atoms): 768 to 1,314 s each on 16 vCPUs (AMD EPYC, Intel Xeon).", "r²SCAN+rVV10 elastic constants in VASP, 6 runs (99 to 102 atoms): 1,489 to 3,454 s each on 16 vCPUs (AMD EPYC, Intel Xeon).", "HSE06 levels in VASP, 4 runs (99 to 102 atoms): 189 to 420 s each on 16 vCPUs (AMD EPYC, Intel Xeon).", "r²SCAN optical spectrum in VASP, 4 runs (99 to 102 atoms): 503 to 1,404 s each on 16 vCPUs (AMD EPYC, Intel Xeon)."]}